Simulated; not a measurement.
{"material": "amorphous Ca₀.₉Hf₀.₁O₁.₁ on monolayer WS₂", "family": "amorphous insulators on monolayer channels", "design": {"channel": "WS2", "host": "Ca", "guest": "Hf", "share": 0.1, "nitrogen": 0}, "what": "one periodic stack of partly crystallised Ca₀.₉Hf₀.₁O₁.₁ and monolayer WS₂, with two interfaces", "formula": "Ca52Hf6W12H8O68S24", "method": "A stack is periodic, with one perfect trigonal prismatic sheet of 12 formula units between the two faces of a film of the insulator. The film was melted and quenched alone by the learned potential PET-MAD, with every mass set to 25 u, and four hydrogens on each face, which extra anions balance (two H₂O in an oxide). Restraints kept it within 21 Å, the anions apart, and each hydrogen on an anion near its face. That potential, with D3's dispersion, laid the sheet on the film and set the stack's height. Then r²SCAN+rVV10 relaxed its atoms for up to about eight steps at Γ, and r²SCAN at one other k-point lined up the sheet and the film's middle by the potentials at their atoms. The insulator's edges are medians over 6 cells of the glass alone, which PET-MAD quenched and r²SCAN relaxed. They are from PBE0 with 1/ε∞ of exact exchange, in one snapshot of PET-MAD's zero-point and 300 K vibrations. The sheet is cut from the 2H crystal, as r²SCAN+rVV10 relaxes that. Its edges are the free sheet's in HSE06, each moved as spin–orbit coupling moves r²SCAN's. The code is our DFT code, but for the crystal, the spin–orbit shifts and the glass's ε∞, which are VASP's.", "check_against_measurements": {"summary": "This method failed its check, against 20 barriers for holes by photoemission on MoS₂ and WS₂ of one or more layers. A change of insulator was 1.31 eV off (root mean square), where 0.5 was allowed and predicting no change gives 1.28. The values were 1.0 eV off, and the worst, one each of TiO₂ and ZnO, 2.5 eV. Three changes of channel on silica were 0.95 eV off, against 0.57. Six conduction edges by internal photoemission were from 0.4 eV too low to 1.4 eV too high. These figures are from before hydrogen was tethered to the anions in the melt. The channel's gap, which the barrier for electrons subtracts, is unchecked, as are the density, the permittivity and the bonds.", "properties": {}}, "caveats": ["The barriers rest on the dipoles of the film's faces, which the potential and the assumed amount of hydrogen set, and the standard errors leave that out. The potential feels no long-range field, and nothing keeps a film unpolarised. So a stack's barriers are for the film's middle, between faces whose own can differ by 2 eV. An insulator that is grown on a sheet may meet it quite differently, and its screening of the sheet's gap isn't included.", "A stack has a gap if r²SCAN gives it over 0.3 eV at its one k-point. The others are averaged in, and the mean is unsound if they are the majority.", "By our own rule, a cell is partly crystallised if its cations' strongest Bragg peak is over half a perfect crystal's. Glassy ones have 0.15 to 0.4 of it, and some lie between.", "The hybrid's gaps of these glasses can miss those of real films by about 2 eV either way. Silica's is 9.9 eV against a measured 8.9 (Afanas'ev and Stesmans, 2000).", "The quick quench leaves defects in some films, such as molecules of water, or silicon with under four anions."], "caution": "Some of these results are doubtful; see the notes after them.", "this_stack": {"electron_barrier_ev": 2.391, "hole_barrier_ev": 0.432, "r2scan_gap_at_one_k_point_ev": 1.155}, "mean_of_all_stacks": {"electron_barrier_ev": 2.823, "hole_barrier_ev": 0.002, "percent_with_a_gap": 93.75}, "partly_crystallised": true, "strongest_bragg_peak_of_the_cations": 0.814, "closest_pair_across_without_hydrogen": {"atoms": "S–O", "angstrom": 2.77}, "hydrogens_on_no_anion": 0, "oxygens_with_two_or_more_hydrogens": 0, "quench_ps": 15.3, "structure_from_learned_potential": {"lattice_angstrom": [[10.97, 0.0, 0.0], [-5.485, 9.5, 0.0], [0.0, 0.0, 26.033]], "sites_fractional": [["W", 0.1512, 0.6675, 0.0632], ["S", 0.8182, 0.3345, 0.0022], ["S", 0.8172, 0.3349, 0.1222], ["W", 0.3175, 0.001, 0.063], ["S", 0.9864, 0.6689, 0.0021], ["S", 0.9832, 0.6672, 0.1223], ["W", 0.151, 0.167, 0.0624], ["S", 0.8189, 0.8348, 0.0012], ["S", 0.8153, 0.8335, 0.1216], ["W", 0.3173, 0.5006, 0.0622], ["S", 0.9847, 0.1675, 0.0021], ["S", 0.9834, 0.1666, 0.1221], ["W", 0.4844, 0.8339, 0.0625], ["S", 0.1503, 0.5001, 0.0029], ["S", 0.1513, 0.4999, 0.1226], ["W", 0.4842, 0.3335, 0.0611], ["S", 0.1512, 0.0006, 0.0027], ["S", 0.1508, 0.0015, 0.123], ["W", 0.6506, 0.6687, 0.0605], ["S", 0.3176, 0.3342, 0.0021], ["S", 0.3188, 0.3353, 0.1216], ["W", 0.8184, 0.0007, 0.0617], ["S", 0.482, 0.6679, 0.0017], ["S", 0.4839, 0.6659, 0.1208], ["W", 0.6516, 0.1687, 0.0617], ["S", 0.3178, 0.8348, 0.0032], ["S", 0.3192, 0.834, 0.1231], ["W", 0.818, 0.5011, 0.0614], ["S", 0.483, 0.1659, 0.0016], ["S", 0.4861, 0.1692, 0.122], ["W", 0.9845, 0.8348, 0.0624], ["S", 0.6508, 0.5011, 0.0008], ["S", 0.65, 0.5027, 0.1197], ["W", 0.9835, 0.3337, 0.0625], ["S", 0.6517, 0.0003, 0.0026], ["S", 0.6523, 0.0026, 0.1214], ["Ca", 0.45, 0.4606, 0.2673], ["O", 0.546, 0.0037, 0.89], ["O", 0.9764, 0.2362, 0.5079], ["Ca", 0.8662, 0.011, 0.4482], ["O", 0.781, 0.1467, 0.3992], ["O", 0.6573, 0.4394, 0.2351], ["O", 0.0878, 0.1277, 0.6973], ["Hf", 0.3127, 0.5646, 0.361], ["Ca", 0.4092, 0.0903, 0.8558], ["Ca", 0.7478, 0.4477, 0.5492], ["O", 0.6085, 0.5714, 0.8015], ["Ca", 0.9735, 0.906, 0.6508], ["O", 0.5422, 0.3478, 0.6006], ["O", 0.4253, 0.1212, 0.701], ["O", 0.4941, 0.987, 0.3059], ["Ca", 0.9876, 0.2016, 0.3438], ["O", 0.1865, 0.0055, 0.8802], ["Ca", 0.5377, 0.0234, 0.7527], ["O", 0.5568, 0.6751, 0.8912], ["Ca", 0.3151, 0.8996, 0.649], ["O", 0.997, 0.2039, 0.8066], ["Ca", 0.0832, 0.1176, 0.5531], ["Ca", 0.2136, 0.0139, 0.748], ["Ca", 0.7921, 0.4407, 0.8177], ["O", 0.5353, 0.6789, 0.6049], ["O", 0.9791, 0.8933, 0.5069], ["O", 0.6569, 0.5833, 0.5058], ["Ca", 0.4283, 0.7763, 0.8587], ["Hf", 0.9236, 0.8622, 0.333], ["Ca", 0.1709, 0.9949, 0.4505], ["Ca", 0.4138, 0.4651, 0.8527], ["Ca", 0.9632, 0.2216, 0.6513], ["Ca", 0.2942, 0.898, 0.3559], ["O", 0.853, 0.6725, 0.8487], ["Ca", 0.6453, 0.2258, 0.6519], ["O", 0.8684, 0.3502, 0.6099], ["O", 0.0176, 0.1922, 0.2529], ["O", 0.763, 0.7928, 0.7029], ["Ca", 0.6208, 0.9244, 0.3568], ["O", 0.0085, 0.5742, 0.5035], ["Ca", 0.9903, 0.5653, 0.3521], ["Ca", 0.6468, 0.8992, 0.6499], ["O", 0.8645, 0.336, 0.8787], ["Ca", 0.1948, 0.3354, 0.7482], ["O", 0.408, 0.784, 0.708], ["O", 0.3744, 0.0876, 0.4103], ["O", 0.8807, 0.9663, 0.878], ["O", 0.1151, 0.7768, 0.7119], ["O", 0.2993, 0.5825, 0.5057], ["O", 0.4155, 0.4482, 0.7014], ["O", 0.3088, 0.5756, 0.8013], ["Ca", 0.9702, 0.5558, 0.6611], ["Ca", 0.6059, 0.2246, 0.4115], ["Ca", 0.8813, 0.7012, 0.7551], ["Ca", 0.4383, 0.4461, 0.5478], ["O", 0.7934, 0.4646, 0.4092], ["Ca", 0.3081, 0.2365, 0.3703], ["O", 0.0851, 0.1415, 0.4125], ["O", 0.7378, 0.0955, 0.7006], ["O", 0.1176, 0.4865, 0.4115], ["O", 0.6629, 0.2418, 0.5026], ["Ca", 0.5351, 0.681, 0.4568], ["O", 0.6091, 0.835, 0.2147], ["O", 0.2189, 0.6497, 0.3151], ["O", 0.8009, 0.7931, 0.4024], ["O", 0.3806, 0.7485, 0.4113], ["O", 0.1845, 0.3023, 0.8885], ["Ca", 0.8792, 0.6743, 0.4551], ["Ca", 0.1343, 0.4284, 0.248], ["Ca", 0.6531, 0.568, 0.6538], ["O", 0.5013, 0.6678, 0.3257], ["O", 0.2931, 0.2234, 0.5114], ["O", 0.5334, 0.0084, 0.5995], ["Ca", 0.6525, 0.5427, 0.3701], ["Ca", 0.529, 0.6746, 0.7477], ["Ca", 0.0885, 0.7736, 0.8609], ["O", 0.8648, 0.0091, 0.6049], ["O", 0.8275, 0.9744, 0.3221], ["Ca", 0.7447, 0.1103, 0.5441], ["O", 0.201, 0.6778, 0.6067], ["O", 0.8573, 0.6582, 0.3218], ["Ca", 0.8231, 0.9889, 0.2357], ["Ca", 0.0878, 0.4561, 0.559], ["Ca", 0.1357, 0.0764, 0.249], ["O", 0.7556, 0.4827, 0.7143], ["Ca", 0.3146, 0.5646, 0.6489], ["O", 0.8725, 0.6751, 0.6083], ["Hf", 0.2039, 0.6807, 0.4592], ["O", 0.9455, 0.4709, 0.2654], ["O", 0.1041, 0.7577, 0.4128], ["O", 0.2881, 0.222, 0.8013], ["O", 0.3504, 0.553, 0.2225], ["O", 0.3177, 0.8755, 0.8012], ["Ca", 0.8749, 0.638, 0.2391], ["O", 0.595, 0.2225, 0.8039], ["O", 0.009, 0.9367, 0.7899], ["O", 0.6571, 0.8885, 0.5036], ["O", 0.2813, 0.8568, 0.5053], ["O", 0.1343, 0.9886, 0.3302], ["O", 0.398, 0.4761, 0.4129], ["Ca", 0.8672, 0.0126, 0.7491], ["Ca", 0.431, 0.7951, 0.5513], ["O", 0.2335, 0.3785, 0.3219], ["O", 0.1896, 0.9979, 0.6084], ["Ca", 0.7797, 0.0992, 0.858], ["O", 0.3661, 0.2189, 0.2344], ["Ca", 0.5436, 0.2081, 0.2762], ["Ca", 0.4334, 0.1248, 0.5347], ["Hf", 0.0826, 0.0887, 0.8464], ["O", 0.2039, 0.6589, 0.895], ["Ca", 0.1944, 0.3427, 0.4609], ["O", 0.9332, 0.8653, 0.251], ["O", 0.6605, 0.8745, 0.8051], ["O", 0.5217, 0.3343, 0.3351], ["O", 0.1935, 0.3442, 0.6048], ["Ca", 0.4108, 0.7607, 0.2591], ["Hf", 0.7301, 0.7619, 0.852], ["O", 0.1328, 0.502, 0.7082], ["Ca", 0.0861, 0.7827, 0.5589], ["Ca", 0.0921, 0.4418, 0.8504], ["Ca", 0.8923, 0.3498, 0.4526], ["Ca", 0.7601, 0.7874, 0.5524], ["O", 0.0383, 0.5902, 0.8002], ["Ca", 0.5197, 0.3427, 0.7518], ["Hf", 0.2112, 0.6797, 0.7535], ["Ca", 0.309, 0.2304, 0.6466], ["H", 0.6372, 0.4235, 0.1989], ["H", 0.8583, 0.3959, 0.2522], ["H", 0.569, 0.7395, 0.2026], ["H", 0.3837, 0.2327, 0.1981], ["H", 0.8459, 0.3507, 0.9137], ["H", 0.2038, 0.6526, 0.9318], ["H", 0.5522, 0.0025, 0.927], ["H", 0.187, 0.2964, 0.9253]]}, "structure_after_r2scan": {"lattice_angstrom": [[10.97, 0.0, 0.0], [-5.485, 9.5, 0.0], [0.0, 0.0, 26.033]], "sites_fractional": [["W", 0.1234, 0.6707, 0.0637], ["S", 0.7903, 0.338, 0.0027], ["S", 0.7889, 0.3379, 0.1233], ["W", 0.289, 0.0047, 0.0631], ["S", 0.9583, 0.6716, 0.0025], ["S", 0.9554, 0.6709, 0.1231], ["W", 0.1229, 0.1708, 0.0632], ["S", 0.7902, 0.8381, 0.0017], ["S", 0.7891, 0.8367, 0.1226], ["W", 0.2904, 0.5051, 0.0632], ["S", 0.9568, 0.1713, 0.0026], ["S", 0.956, 0.1701, 0.1236], ["W", 0.4562, 0.8361, 0.0634], ["S", 0.1217, 0.5027, 0.0036], ["S", 0.1237, 0.5034, 0.1241], ["W", 0.4564, 0.3379, 0.0624], ["S", 0.1229, 0.005, 0.0026], ["S", 0.1223, 0.0042, 0.1238], ["W", 0.6211, 0.6726, 0.0616], ["S", 0.2899, 0.338, 0.0034], ["S", 0.2907, 0.339, 0.1236], ["W", 0.7907, 0.0039, 0.0628], ["S", 0.4539, 0.6713, 0.0016], ["S", 0.4542, 0.6689, 0.123], ["W", 0.6236, 0.1716, 0.0625], ["S", 0.2897, 0.8383, 0.0035], ["S", 0.2903, 0.8381, 0.124], ["W", 0.7899, 0.5048, 0.0623], ["S", 0.4556, 0.1702, 0.0021], ["S", 0.4578, 0.1716, 0.1223], ["W", 0.9563, 0.838, 0.0626], ["S", 0.6229, 0.5051, 0.0017], ["S", 0.6223, 0.507, 0.1214], ["W", 0.9556, 0.3368, 0.0634], ["S", 0.6237, 0.0032, 0.0038], ["S", 0.624, 0.0052, 0.1231], ["Ca", 0.4504, 0.4511, 0.2677], ["O", 0.5531, 0.0057, 0.8878], ["O", 0.9869, 0.2358, 0.5081], ["Ca", 0.878, 0.0083, 0.4501], ["O", 0.7854, 0.1485, 0.4009], ["O", 0.6573, 0.4295, 0.2333], ["O", 0.0983, 0.1253, 0.6978], ["Hf", 0.3197, 0.5602, 0.3609], ["Ca", 0.4145, 0.091, 0.8525], ["Ca", 0.7591, 0.4494, 0.5493], ["O", 0.6217, 0.5757, 0.8011], ["Ca", 0.9838, 0.9043, 0.6498], ["O", 0.5493, 0.3441, 0.6002], ["O", 0.4359, 0.1221, 0.701], ["O", 0.5023, 0.9796, 0.3035], ["Ca", 0.9901, 0.2024, 0.3468], ["O", 0.1954, 0.0084, 0.8828], ["Ca", 0.547, 0.0229, 0.7519], ["O", 0.565, 0.6741, 0.8918], ["Ca", 0.3257, 0.8994, 0.6492], ["O", 0.0065, 0.2026, 0.8066], ["Ca", 0.0937, 0.1178, 0.5529], ["Ca", 0.2202, 0.0158, 0.7459], ["Ca", 0.8022, 0.4419, 0.8186], ["O", 0.5454, 0.678, 0.6046], ["O", 0.989, 0.8939, 0.5061], ["O", 0.6664, 0.5828, 0.5057], ["Ca", 0.4366, 0.7769, 0.8572], ["Hf", 0.9233, 0.86, 0.3341], ["Ca", 0.1909, 0.9976, 0.4531], ["Ca", 0.4224, 0.4655, 0.8499], ["Ca", 0.973, 0.2211, 0.6506], ["Ca", 0.2965, 0.8947, 0.3534], ["O", 0.8617, 0.6719, 0.8511], ["Ca", 0.658, 0.2277, 0.6527], ["O", 0.8791, 0.35, 0.6095], ["O", 0.0099, 0.1916, 0.2519], ["O", 0.7726, 0.792, 0.7025], ["Ca", 0.6242, 0.93, 0.3623], ["O", 0.0195, 0.5746, 0.5026], ["Ca", 0.9964, 0.564, 0.352], ["Ca", 0.6577, 0.8997, 0.6489], ["O", 0.8751, 0.3349, 0.8794], ["Ca", 0.204, 0.3355, 0.7477], ["O", 0.4163, 0.7836, 0.7083], ["O", 0.383, 0.0844, 0.4048], ["O", 0.8889, 0.9673, 0.8785], ["O", 0.1237, 0.7761, 0.711], ["O", 0.3087, 0.5824, 0.5044], ["O", 0.426, 0.4491, 0.7014], ["O", 0.3186, 0.5751, 0.8012], ["Ca", 0.9801, 0.5558, 0.6607], ["Ca", 0.6134, 0.2262, 0.4162], ["Ca", 0.8871, 0.6994, 0.7546], ["Ca", 0.4478, 0.4467, 0.5475], ["O", 0.8002, 0.4624, 0.4096], ["Ca", 0.3112, 0.2314, 0.3689], ["O", 0.0933, 0.1412, 0.4126], ["O", 0.7484, 0.0947, 0.7002], ["O", 0.1253, 0.4828, 0.4102], ["O", 0.6713, 0.2421, 0.504], ["Ca", 0.5483, 0.6815, 0.4564], ["O", 0.6096, 0.8298, 0.2067], ["O", 0.2252, 0.6418, 0.3126], ["O", 0.8002, 0.7892, 0.4035], ["O", 0.3904, 0.7467, 0.4092], ["O", 0.1947, 0.3045, 0.8871], ["Ca", 0.8897, 0.6753, 0.4546], ["Ca", 0.1377, 0.4304, 0.2504], ["Ca", 0.662, 0.5683, 0.6531], ["O", 0.5042, 0.658, 0.322], ["O", 0.3042, 0.2207, 0.5104], ["O", 0.543, 0.009, 0.5998], ["Ca", 0.6552, 0.539, 0.3713], ["Ca", 0.5399, 0.6766, 0.7469], ["Ca", 0.099, 0.7779, 0.8576], ["O", 0.8755, 0.0085, 0.6044], ["O", 0.8288, 0.9755, 0.3258], ["Ca", 0.755, 0.1109, 0.5442], ["O", 0.2125, 0.6785, 0.606], ["O", 0.8614, 0.6569, 0.3233], ["Ca", 0.8121, 0.9871, 0.2416], ["Ca", 0.0989, 0.4571, 0.5585], ["Ca", 0.1295, 0.0767, 0.2505], ["O", 0.7631, 0.4808, 0.7132], ["Ca", 0.3251, 0.565, 0.6487], ["O", 0.8817, 0.6745, 0.6073], ["Hf", 0.2137, 0.6801, 0.4583], ["O", 0.9502, 0.4758, 0.2634], ["O", 0.1134, 0.7556, 0.4115], ["O", 0.2981, 0.2192, 0.8012], ["O", 0.3537, 0.5466, 0.2181], ["O", 0.3243, 0.8757, 0.8008], ["Ca", 0.8693, 0.6344, 0.2415], ["O", 0.6071, 0.2245, 0.8035], ["O", 0.0188, 0.9336, 0.7914], ["O", 0.6662, 0.8882, 0.504], ["O", 0.2897, 0.8557, 0.5036], ["O", 0.1331, 0.9844, 0.3291], ["O", 0.4068, 0.475, 0.4118], ["Ca", 0.8773, 0.0117, 0.7484], ["Ca", 0.4399, 0.7951, 0.5505], ["O", 0.2375, 0.3734, 0.3205], ["O", 0.2028, 0.9995, 0.6075], ["Ca", 0.7879, 0.0991, 0.8559], ["O", 0.3621, 0.2057, 0.2363], ["Ca", 0.5458, 0.2033, 0.2788], ["Ca", 0.4466, 0.1307, 0.5414], ["Hf", 0.0908, 0.0881, 0.8467], ["O", 0.2133, 0.6616, 0.8949], ["Ca", 0.2045, 0.3417, 0.4608], ["O", 0.9246, 0.8633, 0.2522], ["O", 0.6695, 0.8741, 0.8052], ["O", 0.5241, 0.3378, 0.333], ["O", 0.2055, 0.3443, 0.6043], ["Ca", 0.4219, 0.7568, 0.2606], ["Hf", 0.7381, 0.7605, 0.8521], ["O", 0.1431, 0.5021, 0.7078], ["Ca", 0.0971, 0.782, 0.5583], ["Ca", 0.1018, 0.4436, 0.8497], ["Ca", 0.9029, 0.3511, 0.453], ["Ca", 0.7701, 0.7871, 0.5523], ["O", 0.0466, 0.5896, 0.7997], ["Ca", 0.531, 0.3423, 0.7506], ["Hf", 0.2196, 0.68, 0.7524], ["Ca", 0.32, 0.2321, 0.6465], ["H", 0.6357, 0.4109, 0.1973], ["H", 0.8638, 0.3987, 0.2502], ["H", 0.5725, 0.7296, 0.2025], ["H", 0.3861, 0.2175, 0.2004], ["H", 0.8513, 0.3497, 0.9135], ["H", 0.2117, 0.6567, 0.9317], ["H", 0.5597, 0.0056, 0.9247], ["H", 0.2052, 0.3007, 0.9238]]}, "definitions": "The barrier for holes is the channel's valence edge less the insulator's, and that for electrons is the insulator's conduction edge less the channel's. By our own rule, the glass's valence edge passes over one filled level for every 20 anions, which in oxides usually puts it 0.2 to 0.7 eV under the highest, and with nitrogen can put it further. Its conduction edge passes over up to as many empty levels that are spread over fewer than ten atoms.", "notes_on_the_results": {"caveats": ["Half or more of this design's stacks partly crystallised, so its mean barriers aren't those of a wholly amorphous insulator."]}, "run_times": ["r²SCAN and HSE06 on the channel in our DFT code, 2 runs (3 to 12 atoms): 22 to 28 s each on 16 vCPUs (AMD EPYC, Intel Xeon).", "melt, quench and vibrations of the glass with PET-MAD, 6 runs (109 atoms): 2,020 to 2,781 s each on 4 vCPUs (AMD EPYC).", "r²SCAN relaxation of the glass in our DFT code, 6 runs (109 atoms): 121 to 894 s each on 16 vCPUs (AMD EPYC).", "levels of the glass in our DFT code, once with HSE06 and twice with dielectric-dependent PBE0, 6 runs (109 atoms): 330 to 530 s each on 16 vCPUs (AMD EPYC).", "melt and quench of the film with PET-MAD, 16 runs (134 atoms): 1,452 to 2,256 s each on 4 vCPUs (AMD EPYC, Intel Xeon).", "relaxation of the sheet on the film with PET-MAD and D3, 16 runs (170 atoms): 357 to 1,421 s each on 4 vCPUs (AMD EPYC, Intel Xeon).", "r²SCAN+rVV10 relaxation of the stack in our DFT code, 16 runs (170 atoms): 91 to 228 s each on 16 vCPUs (AMD EPYC, Intel Xeon)."]}